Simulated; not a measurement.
{"series": "2 F, at the vacancy that O74 leaves in a stack of amorphous Al₂O₃ on amorphous InGa₃Zn₂O₈, and in stacks made from the same glass, by the channel's share of In among In and Ga", "what_changes": "the channel's share of In among In and Ga, and with it the glass's own bonds and built-in field, as it rearranged when its cations were replaced. So a change between members is partly an accident of this small cell, and needn't have the sign of the mean over a film", "about": "These values are gathered from the members' own records, and the series may have further members that aren't given here. A pair of members is compared in the methods that have both. The methods disagree on it if two put it in opposite orders, each by more than any stated margin, and it's otherwise too close to tell if one is within that margin. Signs are counted likewise. A percentage is null where the mean size is within the margin. Agreement between methods doesn't show that they're right.", "quantities": [{"quantity": "the binding energy against the free atoms or radicals, in eV, with the Fermi level at mid-gap in the material that each member names", "methods_and_checks": [{"for": ["50%: a vacancy of O, with amorphous InGaZnO₄"], "about": "Plane-wave PAW DFT, with waves that fade out about a cutoff of 510 eV and end at 561, the one k-point (¼, ¼, ¼) and 0.01 eV of Gaussian smearing. The meta-GGA r²SCAN and the screened hybrid HSE06 each relaxed all the atoms, at a fixed lattice. The learned potential PET-MAD proposed the forms. Each defect is in its lowest held charge, and a group such as OH is whole unless a note says otherwise. A layer's band edges are calculated apart, in the same functional on a k-mesh, and lined up by the potential at its inner atoms. They are the bulk material's, and lack a thin layer's confinement, though a monolayer's are those of the lone sheet. A crystal's have r²SCAN's shift from spin–orbit coupling, which nothing else has, and a glass's lie in the tails of its bands. Against 10 measured activation energies of H₂'s reaction with dangling bonds and of the H's loss, with zero-point terms, HSE06 was 0.35 eV off on average (16% of their size). That missed our marks, but beat predicting no change between like cases. The others' mean misses were: HISS 0.36 eV (17%), r²SCAN 0.39 eV (18%). At the Si and Ge of a channel, its barriers counted from H₂ in the gas were on average 0.33 eV too low (21%), and its energies to free an H atom 0.48 eV too high (18%). Some of the measured barriers count from H₂ dissolved in the oxide, which could move that first error by 0.1 eV (6%) either way. Those are all in Si, SiGe, SiC or SiO₂, and no other material's, passivant's or step's energy was checked. r²SCAN's anharmonic X–H stretches were on average 2.6% from 12 measured ones, some of them on free surfaces. That failed our check, as it did no better between like cases than predicting no change. Against 10 measured levels of dangling bonds at Si and SiC under SiO₂, HSE06 was 0.58 eV off on average (28% of the gap). That failed our check, as it did no better between like cases than predicting no change. On Si its +1/0 levels were on average 0.31 eV too low (28%), and its 0/−1 levels 0.13 eV too high (12%). On SiC those of a C adatom over a second-layer C, which may not be the measured centre, were 2.01 eV too high (62%). Against 46 measured levels of main-group defects in bulk crystals, placed in the middle of such stacks' channels, HSE06 gave a value for 43, and was 0.13 eV off on average (7% of the gap). That missed our marks, but beat predicting no change between like cases. Against 24 measured levels of transition metals placed likewise, HSE06 was 0.18 eV off on average (13% of the gap). That passed our check. Against 9 measured levels in insulators, which are less surely assigned, HSE06 gave a value for 7, and was 0.54 eV off on average (8% of the insulator's calculated gap), mostly too low. That missed our marks, but beat predicting no change between like cases. Against 36 measured valence offsets at insulators, HSE06 was 0.73 eV off on average (36% of their size), mostly too low. That missed our marks, but beat predicting no change between like cases. HSE06's isotropic hyperfine couplings were a median of 22% from 9 measured ones. That missed our marks, but beat predicting no change between like cases. For amorphous Al₂O₃ on amorphous InGaZnO₄, the HSE06 barrier for holes from amorphous InGaZnO₄ into amorphous Al₂O₃, as a mean over its interfaces, is 1.21 eV (127%) under one laboratory's measurement, and has the opposite sign, so which side's band edge is the higher is probably wrong here."}, {"for": ["75%: a vacancy of O, with amorphous In₃GaZn₂O₈"], "about": "Plane-wave PAW DFT, with waves that fade out about a cutoff of 510 eV and end at 561, the one k-point (¼, ¼, ¼) and 0.01 eV of Gaussian smearing. The meta-GGA r²SCAN and the screened hybrid HSE06 each relaxed all the atoms, at a fixed lattice. The learned potential PET-MAD proposed the forms. Each defect is in its lowest held charge, and a group such as OH is whole unless a note says otherwise. A layer's band edges are calculated apart, in the same functional on a k-mesh, and lined up by the potential at its inner atoms. They are the bulk material's, and lack a thin layer's confinement, though a monolayer's are those of the lone sheet. A crystal's have r²SCAN's shift from spin–orbit coupling, which nothing else has, and a glass's lie in the tails of its bands. Against 10 measured activation energies of H₂'s reaction with dangling bonds and of the H's loss, with zero-point terms, HSE06 was 0.35 eV off on average (16% of their size). That missed our marks, but beat predicting no change between like cases. The others' mean misses were: HISS 0.36 eV (17%), r²SCAN 0.39 eV (18%). At the Si and Ge of a channel, its barriers counted from H₂ in the gas were on average 0.33 eV too low (21%), and its energies to free an H atom 0.48 eV too high (18%). Some of the measured barriers count from H₂ dissolved in the oxide, which could move that first error by 0.1 eV (6%) either way. Those are all in Si, SiGe, SiC or SiO₂, and no other material's, passivant's or step's energy was checked. r²SCAN's anharmonic X–H stretches were on average 2.6% from 12 measured ones, some of them on free surfaces. That failed our check, as it did no better between like cases than predicting no change. Against 10 measured levels of dangling bonds at Si and SiC under SiO₂, HSE06 was 0.58 eV off on average (28% of the gap). That failed our check, as it did no better between like cases than predicting no change. On Si its +1/0 levels were on average 0.31 eV too low (28%), and its 0/−1 levels 0.13 eV too high (12%). On SiC those of a C adatom over a second-layer C, which may not be the measured centre, were 2.01 eV too high (62%). Against 46 measured levels of main-group defects in bulk crystals, placed in the middle of such stacks' channels, HSE06 gave a value for 43, and was 0.13 eV off on average (7% of the gap). That missed our marks, but beat predicting no change between like cases. Against 24 measured levels of transition metals placed likewise, HSE06 was 0.18 eV off on average (13% of the gap). That passed our check. Against 9 measured levels in insulators, which are less surely assigned, HSE06 gave a value for 7, and was 0.54 eV off on average (8% of the insulator's calculated gap), mostly too low. That missed our marks, but beat predicting no change between like cases. Against 36 measured valence offsets at insulators, HSE06 was 0.73 eV off on average (36% of their size), mostly too low. That missed our marks, but beat predicting no change between like cases. HSE06's isotropic hyperfine couplings were a median of 22% from 9 measured ones. That missed our marks, but beat predicting no change between like cases."}], "members": [{"member": "50%: a vacancy of O, with amorphous InGaZnO₄", "note": "At mid-gap HSE06 has the charge +2 when bare, and 0 with the passivant. Bare: In r²SCAN charge +2 lies 0.78 eV lower, by its relaxation alone, once the defect has moved to a site nearby, which isn't counted here.", "HSE06": 7.25, "HISS": 7.53, "r²SCAN": 8.37}, {"member": "75%: a vacancy of O, with amorphous In₃GaZn₂O₈", "note": "At mid-gap HSE06 has the charge +2 when bare, and 0 with the passivant. Bare: In HSE06's charge +2 every held start rebonded, so that the defect left the site at which it was made, or spread into the glass. A level to a charge that stayed includes that rearrangement, which needn't be undone when the carrier returns.", "HSE06": 7.03, "HISS": 7.15, "r²SCAN": 8.43}], "agreement": {"margin": 0.05, "all methods": {"on_each_member's_sign": {"agree": 2, "disagree": 0}, "on_each_pair's_order": {"agree": 0, "disagree": 1}}, "HISS against HSE06": {"on_each_member's_sign": {"agree": 2, "disagree": 0}, "on_each_pair's_order": {"agree": 1, "disagree": 0}, "mean_difference": 0.2, "mean_absolute_difference_as_percent_of_the_mean_size": 2.8, "mean_absolute_difference_in_changes_between_members_as_percent_of_their_mean_size": 72.7}, "r²SCAN against HSE06": {"on_each_member's_sign": {"agree": 2, "disagree": 0}, "on_each_pair's_order": {"agree": 0, "disagree": 1}, "mean_difference": 1.26, "mean_absolute_difference_as_percent_of_the_mean_size": 17.6, "mean_absolute_difference_in_changes_between_members_as_percent_of_their_mean_size": 127.3}}}, {"quantity": "the energy that passivation takes up, in eV, with atoms exchanged with their elements and the Fermi level at mid-gap in the material that each member names", "methods_and_checks": [{"for": ["50%: a vacancy of O, with amorphous InGaZnO₄"], "about": "Plane-wave PAW DFT, with waves that fade out about a cutoff of 510 eV and end at 561, the one k-point (¼, ¼, ¼) and 0.01 eV of Gaussian smearing. The meta-GGA r²SCAN and the screened hybrid HSE06 each relaxed all the atoms, at a fixed lattice. The learned potential PET-MAD proposed the forms. Each defect is in its lowest held charge, and a group such as OH is whole unless a note says otherwise. A layer's band edges are calculated apart, in the same functional on a k-mesh, and lined up by the potential at its inner atoms. They are the bulk material's, and lack a thin layer's confinement, though a monolayer's are those of the lone sheet. A crystal's have r²SCAN's shift from spin–orbit coupling, which nothing else has, and a glass's lie in the tails of its bands. Against 10 measured activation energies of H₂'s reaction with dangling bonds and of the H's loss, with zero-point terms, HSE06 was 0.35 eV off on average (16% of their size). That missed our marks, but beat predicting no change between like cases. The others' mean misses were: HISS 0.36 eV (17%), r²SCAN 0.39 eV (18%). At the Si and Ge of a channel, its barriers counted from H₂ in the gas were on average 0.33 eV too low (21%), and its energies to free an H atom 0.48 eV too high (18%). Some of the measured barriers count from H₂ dissolved in the oxide, which could move that first error by 0.1 eV (6%) either way. Those are all in Si, SiGe, SiC or SiO₂, and no other material's, passivant's or step's energy was checked. r²SCAN's anharmonic X–H stretches were on average 2.6% from 12 measured ones, some of them on free surfaces. That failed our check, as it did no better between like cases than predicting no change. Against 10 measured levels of dangling bonds at Si and SiC under SiO₂, HSE06 was 0.58 eV off on average (28% of the gap). That failed our check, as it did no better between like cases than predicting no change. On Si its +1/0 levels were on average 0.31 eV too low (28%), and its 0/−1 levels 0.13 eV too high (12%). On SiC those of a C adatom over a second-layer C, which may not be the measured centre, were 2.01 eV too high (62%). Against 46 measured levels of main-group defects in bulk crystals, placed in the middle of such stacks' channels, HSE06 gave a value for 43, and was 0.13 eV off on average (7% of the gap). That missed our marks, but beat predicting no change between like cases. Against 24 measured levels of transition metals placed likewise, HSE06 was 0.18 eV off on average (13% of the gap). That passed our check. Against 9 measured levels in insulators, which are less surely assigned, HSE06 gave a value for 7, and was 0.54 eV off on average (8% of the insulator's calculated gap), mostly too low. That missed our marks, but beat predicting no change between like cases. Against 36 measured valence offsets at insulators, HSE06 was 0.73 eV off on average (36% of their size), mostly too low. That missed our marks, but beat predicting no change between like cases. HSE06's isotropic hyperfine couplings were a median of 22% from 9 measured ones. That missed our marks, but beat predicting no change between like cases. For amorphous Al₂O₃ on amorphous InGaZnO₄, the HSE06 barrier for holes from amorphous InGaZnO₄ into amorphous Al₂O₃, as a mean over its interfaces, is 1.21 eV (127%) under one laboratory's measurement, and has the opposite sign, so which side's band edge is the higher is probably wrong here."}, {"for": ["75%: a vacancy of O, with amorphous In₃GaZn₂O₈"], "about": "Plane-wave PAW DFT, with waves that fade out about a cutoff of 510 eV and end at 561, the one k-point (¼, ¼, ¼) and 0.01 eV of Gaussian smearing. The meta-GGA r²SCAN and the screened hybrid HSE06 each relaxed all the atoms, at a fixed lattice. The learned potential PET-MAD proposed the forms. Each defect is in its lowest held charge, and a group such as OH is whole unless a note says otherwise. A layer's band edges are calculated apart, in the same functional on a k-mesh, and lined up by the potential at its inner atoms. They are the bulk material's, and lack a thin layer's confinement, though a monolayer's are those of the lone sheet. A crystal's have r²SCAN's shift from spin–orbit coupling, which nothing else has, and a glass's lie in the tails of its bands. Against 10 measured activation energies of H₂'s reaction with dangling bonds and of the H's loss, with zero-point terms, HSE06 was 0.35 eV off on average (16% of their size). That missed our marks, but beat predicting no change between like cases. The others' mean misses were: HISS 0.36 eV (17%), r²SCAN 0.39 eV (18%). At the Si and Ge of a channel, its barriers counted from H₂ in the gas were on average 0.33 eV too low (21%), and its energies to free an H atom 0.48 eV too high (18%). Some of the measured barriers count from H₂ dissolved in the oxide, which could move that first error by 0.1 eV (6%) either way. Those are all in Si, SiGe, SiC or SiO₂, and no other material's, passivant's or step's energy was checked. r²SCAN's anharmonic X–H stretches were on average 2.6% from 12 measured ones, some of them on free surfaces. That failed our check, as it did no better between like cases than predicting no change. Against 10 measured levels of dangling bonds at Si and SiC under SiO₂, HSE06 was 0.58 eV off on average (28% of the gap). That failed our check, as it did no better between like cases than predicting no change. On Si its +1/0 levels were on average 0.31 eV too low (28%), and its 0/−1 levels 0.13 eV too high (12%). On SiC those of a C adatom over a second-layer C, which may not be the measured centre, were 2.01 eV too high (62%). Against 46 measured levels of main-group defects in bulk crystals, placed in the middle of such stacks' channels, HSE06 gave a value for 43, and was 0.13 eV off on average (7% of the gap). That missed our marks, but beat predicting no change between like cases. Against 24 measured levels of transition metals placed likewise, HSE06 was 0.18 eV off on average (13% of the gap). That passed our check. Against 9 measured levels in insulators, which are less surely assigned, HSE06 gave a value for 7, and was 0.54 eV off on average (8% of the insulator's calculated gap), mostly too low. That missed our marks, but beat predicting no change between like cases. Against 36 measured valence offsets at insulators, HSE06 was 0.73 eV off on average (36% of their size), mostly too low. That missed our marks, but beat predicting no change between like cases. HSE06's isotropic hyperfine couplings were a median of 22% from 9 measured ones. That missed our marks, but beat predicting no change between like cases."}], "members": [{"member": "50%: a vacancy of O, with amorphous InGaZnO₄", "note": "At mid-gap HSE06 has the charge +2 when bare, and 0 with the passivant. Bare: In r²SCAN charge +2 lies 0.78 eV lower, by its relaxation alone, once the defect has moved to a site nearby, which isn't counted here.", "HSE06": -5.7, "HISS": -6.23, "r²SCAN": -6.65}, {"member": "75%: a vacancy of O, with amorphous In₃GaZn₂O₈", "note": "At mid-gap HSE06 has the charge +2 when bare, and 0 with the passivant. Bare: In HSE06's charge +2 every held start rebonded, so that the defect left the site at which it was made, or spread into the glass. A level to a charge that stayed includes that rearrangement, which needn't be undone when the carrier returns.", "HSE06": -5.48, "HISS": -5.86, "r²SCAN": -6.72}], "agreement": {"margin": 0.05, "all methods": {"on_each_member's_sign": {"agree": 2, "disagree": 0}, "on_each_pair's_order": {"agree": 0, "disagree": 1}}, "HISS against HSE06": {"on_each_member's_sign": {"agree": 2, "disagree": 0}, "on_each_pair's_order": {"agree": 1, "disagree": 0}, "mean_difference": -0.455, "mean_absolute_difference_as_percent_of_the_mean_size": 8.1, "mean_absolute_difference_in_changes_between_members_as_percent_of_their_mean_size": 68.2}, "r²SCAN against HSE06": {"on_each_member's_sign": {"agree": 2, "disagree": 0}, "on_each_pair's_order": {"agree": 0, "disagree": 1}, "mean_difference": -1.09, "mean_absolute_difference_as_percent_of_the_mean_size": 19.6, "mean_absolute_difference_in_changes_between_members_as_percent_of_their_mean_size": 131.8}}}]}